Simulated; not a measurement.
{"formula": "TiTa4S10", "space_group": "R3m", "property": "Bader charges", "method": {"name": "r²SCAN+rVV10, with Bader's analysis of the density", "program": "our DFT code", "known_error": "In our tests on over 100 crystals, our DFT code's and VASP's mean charges of an element differed by 0.01 e in the median, and by about 0.3 e at most, in perchlorates, where our DFT code's match a calculation with all the electrons."}, "notes": ["A Bader charge is not an oxidation state: in a salt it's usually smaller, and in an alloy it also counts how the atoms share the space.", "Our own script averages the atoms' charges, and gives any maximum of the density on a bond between two like atoms of a non-metal or metalloid to those atoms.", "Electrons between the atoms, as in an electride, count as an atom's unless the density has a maximum there.", "The values leave out spin–orbit coupling.", "The remaining notes are on the crystal's structure and ground state.", "The magnetic orders were compared without spin–orbit coupling, which is strong on Ta, and can change which is lowest."], "caution": "The crystal's structure or ground state is in some doubt; see the notes after the results.", "structure": {"cell": {"a": 3.328, "c": 91.934}, "sites": [["Ti", "3a", 0, 0, 0], ["Ta", "3a", 0, 0, 0.2001], ["Ta", "3a", 0, 0, 0.3997], ["Ta", "3a", 0, 0, 0.6004], ["Ta", "3a", 0, 0, 0.7999], ["S", "3a", 0, 0, 0.0495], ["S", "3a", 0, 0, 0.0833], ["S", "3a", 0, 0, 0.2501], ["S", "3a", 0, 0, 0.284], ["S", "3a", 0, 0, 0.4497], ["S", "3a", 0, 0, 0.4835], ["S", "3a", 0, 0, 0.6504], ["S", "3a", 0, 0, 0.683], ["S", "3a", 0, 0, 0.8499], ["S", "3a", 0, 0, 0.8838]], "relaxed_in": "r²SCAN+rVV10", "starting_structure": "a calculated one, made by putting other elements into a structure from the Materials Project or the Crystallography Open Database and relaxing it with the learned potential PET-OMat"}, "values": {"mean_charges_e": {"Ti": 1.78, "Ta": 1.87, "S": -0.92}, "mean_basin_volumes_Å3": {"Ti": 9.0, "Ta": 12.6, "S": 23.4}}, "ground_state": {"method": "r²SCAN+rVV10", "program": "our DFT code", "energy_above_hull_meV_per_atom": 36, "magnetic_order": "ferromagnetic", "kind_of_order_is_decided_in_this_method": false}, "notes_on_the_results": {"notes": ["The remaining notes are on the crystal's structure and ground state.", "The crystal's relaxation moved far from the starting structure.", "The magnetic order is undecided, since the lowest states are too close to rank with confidence. DFT often gives a metal weak moments that the real one lacks, so this one's may not be real."]}, "run_times": {"this_property": ["Our DFT code, r²SCAN+rVV10 single point with Bader charges (15 atoms, 512 k-points, spin-polarised): 53 s on 16 vCPUs (AMD EPYC)."]}}